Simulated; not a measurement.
{"material": "PbTiO₃/Ba₀.₅Sr₀.₅TiO₃ on PbTiO₃(001)", "family": "junctions of perovskite oxides", "design": {"substrate": "PbTiO3", "face": "001", "first": "PbTiO3", "second": "Ba0.5Sr0.5TiO3"}, "junction": "PbTiO₃/Ba₀.₅Sr₀.₅TiO₃ on PbTiO₃(001)", "structure": "perovskite", "substrate": "PbTiO₃", "face": "(001)", "method": {"program": "dft", "version": "0.2.0 for most permittivities and relaxations of superlattices", "settings": "PAW at 520 eV. Each layer is relaxed in r²SCAN as a strained bulk crystal. Its band edges are those of a dielectric-dependent hybrid, which is PBE0 with its share of exact exchange set once to the inverse of the layer's electronic permittivity in r²SCAN. r²SCAN adds the shifts from a finer k-mesh and from spin–orbit coupling. The potentials at the atoms of an r²SCAN superlattice line up the two layers, whose middles are held while the interfaces relax, and the barriers are the mean of its two interfaces'."}, "check_against_measurements": {"summary": "The barrier for holes was compared with five measured junctions (Schafranek et al., 2011; Treske et al., 2015; Baniecki et al., 2017; Kim et al., 2019; Hoffmann et al., 2026), which are too few for a verdict. Two of the five are photoemission values that their authors think 0.3 and 0.4 eV too small, and two more junctions were left out since laboratories disagree. Its mean error was 0.58 eV in a value, more than the measured values' mean size of 0.34 eV, and 0.43 eV in a change between two junctions, which beats predicting no change (0.73 eV) only through one of the five. Two barriers calculated as 1.1 eV were measured as 0.16 and 0.30 eV, and one calculated as −0.54 eV as 0.15 eV. HSE06, which hadn't been chosen beforehand, did better on the same five, with 0.37 eV in a value and 0.16 eV in a change. The barrier for electrons did worse than predicting no change, with a mean error of 1.2 eV on six junctions, whose values were derived from valence offsets and gaps, or from tunnelling fits that their authors call underestimates (Kim et al., 2017 and 2019; Cho et al., 2021). Alloys and the gaps are unchecked.", "properties": {"barrier for holes": {"bar": "missed, with too few cases, an error in a change of 0.43 eV, against a bar of 0.35 and 0.73 for predicting no change, and an error in a value of 0.58 eV, against a bar of 0.17", "least_change_taken_as_resolved": "0.75 eV"}}, "failed": {"barrier for electrons": "an error in a change of 0.83 eV, against a bar of 0.13 and 0.27 for predicting no change"}}, "warnings": "An alloy is one small ordered cell, the interfaces are undoped, and the atoms don't vibrate. Whether a layer could be grown, or would relax its strain, separate or take another structure, is untested. Each bulk layer keeps a centre of inversion, so a ferroelectric is calculated unpolarised. The superlattice's free planes can polarise. In five junctions with a titanate, barring their moves in the plane changed the r²SCAN line-up by up to 0.05 eV. Relaxed in the DFT code's r²SCAN, eleven alloys' lattice constants lay from 0.1% below to 0.8% above the interpolated ones, so an alloy's strains can be out by that much. Two B cations in equal amounts are in rock-salt order, whose gap may be far from a random alloy's. The layers share an AO plane at one interface and a BO₂ plane at the other, and the barriers are the mean of the two. Those planes leave no charge even where the cations' valences differ, so any electron gas is left out.", "definitions": "The barrier for electrons is the second layer's conduction edge less the first's, and that for holes is the first's valence edge less the second's. Of the four methods, the last is the result, and the only one that the check against measurements speaks of. The substrate only sets the lattice in the plane. Strain is positive under tension, against a lattice that in an alloy is interpolated linearly between calculated ones.", "barriers_from_the_first_layer_into_the_second_eV": {"r²SCAN": {"electrons": -0.094, "holes": 0.437}, "HSE06": {"electrons": -0.148, "holes": 0.746}, "dielectric-dependent hybrid": {"electrons": -0.011, "holes": 0.814}, "that hybrid with spin–orbit coupling": {"electrons": 0.017, "holes": 0.806}}, "calculated_alignment": "between straddling and staggered, as one barrier is under 0.1 eV", "layers": [{"material": "PbTiO₃", "is_an_ordered_model_of_an_alloy": false, "strains_along_the_cell_vectors_in_the_plane_percent": [0.0, 0.0], "principal_strains_in_the_plane_percent": [-0.0, -0.0], "strain_along_the_growth_percent": -0.04, "mean_bonds_A": {"Ti–O": 1.969}, "mean_B_O_B_angles_degrees": {"in the plane": 175.1, "across the plane": 173.2}, "electronic_permittivity_r2scan": 7.59, "share_of_exact_exchange": 0.132, "orbitals_of_the_edges_r2scan": {"valence": {"O 2p": 0.735, "Pb 6s": 0.264}, "conduction": {"Ti 3d": 0.999}}, "gap_eV": {"r²SCAN": 1.869, "HSE06": 2.681, "dielectric-dependent hybrid": 2.5, "that hybrid with spin–orbit coupling": 2.467}, "structure_before_relaxing_A": {"symbols": ["O", "O", "O", "O", "O", "O", "O", "O", "O", "O", "O", "O", "Ti", "Ti", "Ti", "Ti", "Pb", "Pb", "Pb", "Pb"], "cell": [[5.564, 0.0, 0.0], [0.0, 5.564, 0.0], [0.0, 0.0, 7.869]], "positions": [[1.2519, 1.5301, -0.196717], [4.0339, 1.2519, 0.196717], [1.5301, 4.3121, -0.196717], [4.3121, 4.0339, 0.196717], [0.278211, 0.0, 1.96725], [2.503789, 2.782, 1.96725], [1.2519, 1.5301, 4.131217], [4.0339, 1.2519, 3.737783], [1.5301, 4.3121, 4.131217], [4.3121, 4.0339, 3.737783], [-0.278211, 0.0, 5.90175], [3.060211, 2.782, 5.90175], [0.0, 0.0, 0.0], [2.782, 2.782, 0.0], [0.0, 0.0, 3.9345], [2.782, 2.782, 3.9345], [2.782, 0.0, 1.96725], [0.0, 2.782, 1.96725], [2.782, 0.0, 5.90175], [0.0, 2.782, 5.90175]]}, "structure_after_relaxing_A": {"symbols": ["O", "O", "O", "O", "O", "O", "O", "O", "O", "O", "O", "O", "Ti", "Ti", "Ti", "Ti", "Pb", "Pb", "Pb", "Pb"], "cell": [[5.564, 0.0, 0.0], [0.0, 5.564, 0.0], [0.0, 0.0, 7.865504]], "positions": [[1.386644, 1.395378, 7.780727], [4.168644, 1.386622, 0.084777], [1.395356, 4.177378, 7.780727], [4.177356, 4.168622, 0.084777], [0.11745, 0.000307, 1.966376], [2.66455, 2.782307, 1.966376], [1.386644, 1.395378, 4.017528], [4.168644, 1.386622, 3.847975], [1.395356, 4.177378, 4.017528], [4.177356, 4.168622, 3.847975], [5.44655, -0.000307, 5.899128], [2.89945, 2.781693, 5.899128], [-0.0, 0.0, 0.0], [2.782, 2.782, 0.0], [-0.0, 0.0, 3.932752], [2.782, 2.782, 3.932752], [2.786169, -0.000458, 1.966376], [-0.004169, 2.781542, 1.966376], [2.777831, 0.000458, 5.899128], [0.004169, 2.782458, 5.899128]]}}, {"material": "Ba₀.₅Sr₀.₅TiO₃", "is_an_ordered_model_of_an_alloy": true, "strains_along_the_cell_vectors_in_the_plane_percent": [-0.39, -0.39], "principal_strains_in_the_plane_percent": [-0.39, -0.39], "strain_along_the_growth_percent": 0.25, "mean_bonds_A": {"Ti–O": 1.972}, "mean_B_O_B_angles_degrees": {"in the plane": 178.2, "across the plane": 179.9}, "electronic_permittivity_r2scan": 5.84, "share_of_exact_exchange": 0.171, "orbitals_of_the_edges_r2scan": {"valence": {"O 2p": 0.999}, "conduction": {"Ti 3d": 1.0}}, "gap_eV": {"r²SCAN": 2.212, "HSE06": 3.278, "dielectric-dependent hybrid": 3.303, "that hybrid with spin–orbit coupling": 3.29}, "structure_before_relaxing_A": {"symbols": ["O", "O", "O", "O", "O", "O", "O", "O", "O", "O", "O", "O", "Ti", "Ti", "Ti", "Ti", "Ba", "Sr", "Ba", "Sr"], "cell": [[5.564, 0.0, 0.0], [0.0, 5.564, 0.0], [0.0, 0.0, 7.918727]], "positions": [[1.2519, 1.5301, -0.197963], [4.0339, 1.2519, 0.197963], [1.5301, 4.3121, -0.197963], [4.3121, 4.0339, 0.197963], [0.278207, 0.0, 1.979682], [2.503793, 2.782, 1.979682], [1.2519, 1.5301, 4.157327], [4.0339, 1.2519, 3.7614], [1.5301, 4.3121, 4.157327], [4.3121, 4.0339, 3.7614], [-0.278207, 0.0, 5.939045], [3.060207, 2.782, 5.939045], [0.0, 0.0, 0.0], [2.782, 2.782, 0.0], [0.0, 0.0, 3.959364], [2.782, 2.782, 3.959364], [2.782, 0.0, 1.979682], [0.0, 2.782, 1.979682], [2.782, 0.0, 5.939045], [0.0, 2.782, 5.939045]]}, "structure_after_relaxing_A": {"symbols": ["O", "O", "O", "O", "O", "O", "O", "O", "O", "O", "O", "O", "Ti", "Ti", "Ti", "Ti", "Ba", "Sr", "Ba", "Sr"], "cell": [[5.564, 0.0, 0.0], [0.0, 5.564, 0.0], [0.0, 0.0, 7.919731]], "positions": [[1.369473, 1.412539, 7.918747], [4.1943, 1.41229, 0.000559], [1.3697, 4.15171, 7.919172], [4.194527, 4.151461, 0.000985], [0.000866, 0.00031, 1.979933], [2.78077, 2.781812, 1.979933], [1.369473, 1.412539, 3.960851], [4.1943, 1.41229, 3.959306], [1.3697, 4.15171, 3.960425], [4.194527, 4.151461, 3.958881], [5.563134, -0.00031, 5.939799], [2.78323, 2.782188, 5.939799], [-0.0, -0.0, 0.0], [2.782, 2.782, 0.0], [-0.0, -0.0, 3.959866], [2.782, 2.782, 3.959866], [2.782014, 9e-06, 1.979933], [0.000227, 2.781828, 1.979933], [2.781986, -9e-06, 5.939799], [-0.000227, 2.782172, 5.939799]]}}], "superlattice": {"thicknesses_A": {"Ba₀.₅Sr₀.₅TiO₃": 21.8, "PbTiO₃": 25.6}, "atoms_held": [1, 3, 6, 8, 11, 14, 17, 20, 23, 26, 29, 31, 34, 36, 39, 42, 45, 48, 51, 53, 56, 59, 63, 66, 70, 73, 76, 79, 82, 85, 89, 92, 95, 98, 102, 105, 108, 111, 115, 118], "structure_before_relaxing_A": {"symbols": ["O", "O", "O", "O", "O", "O", "O", "O", "O", "O", "O", "O", "O", "O", "O", "O", "O", "O", "O", "O", "O", "O", "O", "O", "O", "O", "O", "O", "O", "O", "O", "O", "O", "Ti", "Ti", "Ti", "Ti", "Ti", "Ti", "Ti", "Ti", "Ti", "Ti", "Ti", "Ba", "Ba", "Ba", "Sr", "Sr", "Sr", "Ba", "Ba", "Sr", "Sr", "Sr", "O", "O", "O", "O", "O", "O", "O", "O", "O", "O", "O", "O", "O", "O", "O", "O", "O", "O", "O", "O", "O", "O", "O", "O", "O", "O", "O", "O", "O", "O", "O", "O", "O", "O", "O", "O", "O", "O", "O", "Ti", "Ti", "Ti", "Ti", "Ti", "Ti", "Ti", "Ti", "Ti", "Ti", "Ti", "Ti", "Ti", "Pb", "Pb", "Pb", "Pb", "Pb", "Pb", "Pb", "Pb", "Pb", "Pb", "Pb", "Pb", "Pb"], "cell": [[5.564, 0.0, 0.0], [0.0, 5.564, 0.0], [0.0, 0.0, 47.342148]], "positions": [[1.369473, 1.412539, 47.341164], [1.369473, 1.412539, 7.918747], [1.369473, 1.412539, 15.838478], [4.1943, 1.41229, 7.92029], [4.1943, 1.41229, 15.840021], [1.3697, 4.15171, 47.341589], [1.3697, 4.15171, 7.919172], [1.3697, 4.15171, 15.838903], [4.194527, 4.151461, 7.920716], [4.194527, 4.151461, 15.840447], [0.000866, 0.00031, 1.979933], [0.000866, 0.00031, 9.899664], [0.000866, 0.00031, 17.819395], [2.78077, 2.781812, 1.979933], [2.78077, 2.781812, 9.899664], [2.78077, 2.781812, 17.819395], [1.369473, 1.412539, 3.960851], [1.369473, 1.412539, 11.880582], [1.369473, 1.412539, 19.800313], [4.1943, 1.41229, 3.959306], [4.1943, 1.41229, 11.879037], [4.1943, 1.41229, 19.798768], [1.3697, 4.15171, 3.960425], [1.3697, 4.15171, 11.880156], [1.3697, 4.15171, 19.799887], [4.194527, 4.151461, 3.958881], [4.194527, 4.151461, 11.878612], [4.194527, 4.151461, 19.798343], [5.563134, 5.56369, 5.939799], [5.563134, 5.56369, 13.85953], [2.78323, 2.782188, 5.939799], [2.78323, 2.782188, 13.85953], [2.78323, 2.782188, 21.779261], [0.0, 0.0, -0.0], [0.0, 0.0, 7.919731], [0.0, 0.0, 15.839462], [2.782, 2.782, 7.919731], [2.782, 2.782, 15.839462], [0.0, 0.0, 3.959866], [0.0, 0.0, 11.879597], [0.0, 0.0, 19.799328], [2.782, 2.782, 3.959866], [2.782, 2.782, 11.879597], [2.782, 2.782, 19.799328], [2.782014, 9e-06, 1.979933], [2.782014, 9e-06, 9.899664], [2.782014, 9e-06, 17.819395], [0.000227, 2.781828, 1.979933], [0.000227, 2.781828, 9.899664], [0.000227, 2.781828, 17.819395], [2.781986, 5.563991, 5.939799], [2.781986, 5.563991, 13.85953], [5.563773, 2.782172, 5.939799], [5.563773, 2.782172, 13.85953], [5.563773, 2.782172, 21.779261], [1.386644, 1.395378, 23.660859], [1.386644, 1.395378, 31.526363], [1.386644, 1.395378, 39.391867], [4.168644, 1.386622, 23.830413], [4.168644, 1.386622, 31.695917], [4.168644, 1.386622, 39.561421], [4.168644, 1.386622, 0.084777], [1.395356, 4.177378, 23.660859], [1.395356, 4.177378, 31.526363], [1.395356, 4.177378, 39.391867], [4.177356, 4.168622, 23.830413], [4.177356, 4.168622, 31.695917], [4.177356, 4.168622, 39.561421], [4.177356, 4.168622, 0.084777], [0.11745, 0.000307, 25.712012], [0.11745, 0.000307, 33.577516], [0.11745, 0.000307, 41.44302], [2.66455, 2.782307, 25.712012], [2.66455, 2.782307, 33.577516], [2.66455, 2.782307, 41.44302], [1.386644, 1.395378, 27.763164], [1.386644, 1.395378, 35.628668], [1.386644, 1.395378, 43.494172], [4.168644, 1.386622, 27.593611], [4.168644, 1.386622, 35.459115], [4.168644, 1.386622, 43.324619], [1.395356, 4.177378, 27.763164], [1.395356, 4.177378, 35.628668], [1.395356, 4.177378, 43.494172], [4.177356, 4.168622, 27.593611], [4.177356, 4.168622, 35.459115], [4.177356, 4.168622, 43.324619], [5.44655, 5.563693, 21.77926], [5.44655, 5.563693, 29.644764], [5.44655, 5.563693, 37.510268], [5.44655, 5.563693, 45.375772], [2.89945, 2.781693, 29.644764], [2.89945, 2.781693, 37.510268], [2.89945, 2.781693, 45.375772], [0.0, 0.0, 23.745636], [0.0, 0.0, 31.61114], [0.0, 0.0, 39.476644], [2.782, 2.782, 23.745636], [2.782, 2.782, 31.61114], [2.782, 2.782, 39.476644], [2.782, 2.782, 0.0], [0.0, 0.0, 27.678388], [0.0, 0.0, 35.543892], [0.0, 0.0, 43.409396], [2.782, 2.782, 27.678388], [2.782, 2.782, 35.543892], [2.782, 2.782, 43.409396], [2.786169, 5.563542, 25.712012], [2.786169, 5.563542, 33.577516], [2.786169, 5.563542, 41.44302], [5.559831, 2.781542, 25.712012], [5.559831, 2.781542, 33.577516], [5.559831, 2.781542, 41.44302], [2.777831, 0.000458, 21.77926], [2.777831, 0.000458, 29.644764], [2.777831, 0.000458, 37.510268], [2.777831, 0.000458, 45.375772], [0.004169, 2.782458, 29.644764], [0.004169, 2.782458, 37.510268], [0.004169, 2.782458, 45.375772]]}, "structure_after_relaxing_A": {"symbols": ["O", "O", "O", "O", "O", "O", "O", "O", "O", "O", "O", "O", "O", "O", "O", "O", "O", "O", "O", "O", "O", "O", "O", "O", "O", "O", "O", "O", "O", "O", "O", "O", "O", "Ti", "Ti", "Ti", "Ti", "Ti", "Ti", "Ti", "Ti", "Ti", "Ti", "Ti", "Ba", "Ba", "Ba", "Sr", "Sr", "Sr", "Ba", "Ba", "Sr", "Sr", "Sr", "O", "O", "O", "O", "O", "O", "O", "O", "O", "O", "O", "O", "O", "O", "O", "O", "O", "O", "O", "O", "O", "O", "O", "O", "O", "O", "O", "O", "O", "O", "O", "O", "O", "O", "O", "O", "O", "O", "O", "Ti", "Ti", "Ti", "Ti", "Ti", "Ti", "Ti", "Ti", "Ti", "Ti", "Ti", "Ti", "Ti", "Pb", "Pb", "Pb", "Pb", "Pb", "Pb", "Pb", "Pb", "Pb", "Pb", "Pb", "Pb", "Pb"], "cell": [[5.564, 0.0, 0.0], [0.0, 5.564, 0.0], [0.0, 0.0, 47.342148]], "positions": [[1.381225, 1.402665, 47.333101], [1.369473, 1.412539, 7.918747], [1.369728, 1.41246, 15.837553], [4.1943, 1.41229, 7.92029], [4.194797, 1.412671, 15.847867], [1.3797, 4.15981, 47.333506], [1.3697, 4.15171, 7.919172], [1.369734, 4.151707, 15.837802], [4.194527, 4.151461, 7.920716], [4.194793, 4.151491, 15.848132], [0.013473, 0.000255, 1.983352], [0.000866, 0.00031, 9.899664], [0.014426, 0.000349, 17.82508], [2.762341, 2.781981, 1.983326], [2.78077, 2.781812, 9.899664], [2.765752, 2.782001, 17.824903], [1.368293, 1.412941, 3.96847], [1.369473, 1.412539, 11.880582], [1.376393, 1.409336, 19.833224], [4.194193, 1.413089, 3.956252], [4.1943, 1.41229, 11.879037], [4.197895, 1.412456, 19.789197], [1.368536, 4.151446, 3.968334], [1.3697, 4.15171, 11.880156], [1.37606, 4.154777, 19.83293], [4.194443, 4.1508, 3.955942], [4.194527, 4.151461, 11.878612], [4.197518, 4.152353, 19.788974], [5.560423, 5.563816, 5.941036], [5.563134, 5.56369, 13.85953], [2.785823, 2.782187, 5.94103], [2.78323, 2.782188, 13.85953], [2.835622, 2.782199, 21.768946], [0.000517, 0.000808, 0.002828], [0.0, 0.0, 7.919731], [0.001304, 0.000109, 15.842875], [2.782, 2.782, 7.919731], [2.779931, 2.782087, 15.84314], [0.000155, 8.5e-05, 3.962239], [0.0, 0.0, 11.879597], [0.006352, 0.000282, 19.809027], [2.779168, 2.782073, 3.962209], [2.782, 2.782, 11.879597], [2.794033, 2.782286, 19.809379], [2.78225, 0.000185, 1.977936], [2.782014, 9e-06, 9.899664], [2.785186, 0.000148, 17.834476], [0.000433, 2.782323, 1.993626], [0.000227, 2.781828, 9.899664], [0.002904, 2.782191, 17.815324], [2.78187, 5.564048, 5.940787], [2.781986, 5.563991, 13.85953], [5.562852, 2.782039, 5.942827], [5.563773, 2.782172, 13.85953], [5.568097, 2.782377, 21.754616], [1.379757, 1.402541, 23.664976], [1.386644, 1.395378, 31.526363], [1.39486, 1.386992, 39.40338], [4.176145, 1.39355, 23.758888], [4.168644, 1.386622, 31.695917], [4.177232, 1.394912, 39.550557], [4.192792, 1.4088, 0.036758], [1.386164, 4.167579, 23.66505], [1.395356, 4.177378, 31.526363], [1.387193, 4.16892, 39.403566], [4.182469, 4.163874, 23.758967], [4.177356, 4.168622, 31.695917], [4.169507, 4.176323, 39.550658], [4.191376, 4.156596, 0.036874], [0.084942, -3.3e-05, 25.699141], [0.11745, 0.000307, 33.577516], [0.086527, -6e-06, 41.443515], [2.698871, 2.782064, 25.699092], [2.66455, 2.782307, 33.577516], [2.695812, 2.781715, 41.443562], [1.391722, 1.391128, 27.736815], [1.386644, 1.395378, 35.628668], [1.389524, 1.393668, 43.461044], [4.172048, 1.389302, 27.599666], [4.168644, 1.386622, 35.459115], [4.163907, 1.380381, 43.360406], [1.393272, 4.174537, 27.73683], [1.395356, 4.177378, 35.628668], [1.402299, 4.182786, 43.460909], [4.173357, 4.173467, 27.599736], [4.177356, 4.168622, 35.459115], [4.176825, 4.170344, 43.360073], [5.510203, 5.563802, 21.768916], [5.45866, 5.563937, 29.639954], [5.44655, 5.563693, 37.510268], [5.505087, 5.563231, 45.378676], [2.888876, 2.781878, 29.640001], [2.89945, 2.781693, 37.510268], [2.838458, 2.781517, 45.378737], [0.012156, -0.000289, 23.724133], [0.0, 0.0, 31.61114], [-0.003343, -0.000271, 39.476934], [2.782902, 2.781757, 23.724054], [2.782, 2.782, 31.61114], [2.784985, 2.781671, 39.476964], [2.788332, 2.782708, 0.002735], [-0.004102, 4.1e-05, 27.668868], [0.0, 0.0, 35.543892], [0.009008, -5e-06, 43.410397], [2.786778, 2.782025, 27.66891], [2.782, 2.782, 35.543892], [2.777421, 2.782023, 43.410469], [2.785224, 5.563426, 25.704997], [2.786169, 5.563542, 33.577516], [2.786926, 5.563356, 41.441942], [5.569761, 2.781488, 25.691647], [5.559831, 2.781542, 33.577516], [5.559993, 2.781488, 41.448828], [2.799928, 0.000319, 21.785015], [2.775359, 0.000592, 29.639233], [2.777831, 0.000458, 37.510268], [2.796188, 0.001605, 45.343615], [0.006308, 2.782569, 29.638411], [0.004169, 2.782458, 37.510268], [-0.003769, 2.783723, 45.415418]]}}, "run_times": ["r²SCAN relaxation of a strained layer in the DFT code, 4 runs (20 atoms): 24 to 42 s each on 16 vCPUs (AMD EPYC, Intel Xeon).", "r²SCAN bands and permittivity of a strained layer in the DFT code, 2 runs (20 atoms): 59 to 102 s each on 16 vCPUs (AMD EPYC, Intel Xeon).", "r²SCAN, HSE06, dielectric-dependent hybrid and spin–orbit levels of a strained layer in the DFT code, 2 runs (20 atoms): 115 to 143 s each on 16 vCPUs (AMD EPYC, Intel Xeon).", "r²SCAN relaxation of the superlattice (120 atoms): 236 s on 16 vCPUs (AMD EPYC)."]}